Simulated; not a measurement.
{"material": "monolayer SnS on NiAl(110)", "family": "contacts to monolayer semiconductors", "design": {"channel": "SnS", "contact": "NiAl", "face": null}, "system": "monolayer SnS on NiAl(110)", "channel": "SnS", "contact": "NiAl", "contact_structure": "B2", "contact_face": "(110)", "method": "One unstrained sheet on a slab of the contact, relaxed in r²SCAN+rVV10 by our DFT code, with 0.1 eV of Gaussian smearing, from a structure that the learned potential PET-MAD had chosen and relaxed. The free sheet's HSE06 band edges, with spin–orbit shifts from r²SCAN in VASP, are placed by the electrostatic potential at the sheet's innermost atoms. The values are the cells' weighted mean.", "check_against_measurements": {"summary": "Against published spectra of 18 monolayers on clean conductors (such as those of Bruix et al.), hole barriers were 0.20 eV off (root mean square, and 0.64 at worst), and the change from one channel to another 0.13 eV off, while three monolayer transistors' electron barriers (Xing et al. and Liu et al.) were 0.16 to 0.63 eV under the calculated ones. The change from one contact to another is much less sure: in those spectra it was 0.23 eV off, no better than predicting no change (0.20), and in devices, mostly of thicker flakes that were calculated as one sheet, it was 0.34 eV off against 0.42, a gain that rests on one laboratory's series, with only 5 of 14 large calculated changes measured at half their size or more. One more measured contact gave no result, as its relaxation didn't settle. A later comparison, with one spectrum each of MoSSe, WSSe, PtTe₂, phosphorene, arsenene and PbI₂ (such as that of Sakano et al.), was worse: their hole barriers were 0.38 eV off (0.73 for phosphorene), and a change of channel 0.41 eV, against 0.73 for predicting none. Beyond those, only the dichalcogenides of Mo and W, PtSe₂, InSe and GaSe were compared. The other properties, the metallic compounds and most of the other contacts weren't.", "properties": {"electron barrier": {"bar": "missed, with an error of 0.23 eV in a change of contact in spectra, against 0.20 for predicting no change, though it met the bar in devices and, over all the spectra, for a change of channel", "least_change_taken_as_resolved": "0.45 eV"}, "hole barrier": {"bar": "missed, with an error of 0.23 eV in a change of contact in spectra, against 0.20 for predicting no change, though it met the bar in devices and, over all the spectra, for a change of channel", "least_change_taken_as_resolved": "0.45 eV"}}, "failed": {"a barrier's change between two contacts, against spectra": "an error in a change of 0.23 eV, against a bar of 0.40 and 0.20 for predicting no change, though it beat that against devices"}}, "limits": "This is an ideal, clean and static contact to an undoped sheet, unlike a metal that is evaporated straight onto one. The free sheet's edges are moved rigidly, which leaves out the contact's screening of the gap and the mixing of their states. Barriers read from transistors can be far lower. Only pure Fe, Co and Ni have spin, and no charge density wave is looked for, though a contact's free top layer can relax into one. The sheet can shift one thin slab's work function by up to about 0.3 eV.", "caution": "Some of these results are doubtful; see the notes after them.", "definitions": "The electron barrier is the sheet's conduction edge less the Fermi level, and the hole barrier the Fermi level less its valence edge. The spacing is between the two facing planes of atoms. The work of separation parts the two without letting either relax.", "free_sheet": {"structure": "puckered", "lattice_A": [3.959, 4.351], "ionisation_energy_eV": 5.134, "electron_affinity_eV": 2.996}, "values": {"electron_barrier_eV": 0.932, "hole_barrier_eV": 1.205, "work_function_of_slab_underside_eV": 4.894, "vacuum_level_change_on_adding_sheet_eV": -0.688, "rigid_work_of_separation_J_per_m2": 1.07, "spacing_between_outer_planes_A": 2.533}, "cells": [{"contact_thickness": "5 planes", "contact_strains": [0.0152, -0.0201], "area_A2": 34.45, "weight": 0.5, "values": {"electron_barrier_eV": 0.944, "hole_barrier_eV": 1.194, "work_function_of_slab_underside_eV": 4.898, "vacuum_level_change_on_adding_sheet_eV": -0.691, "rigid_work_of_separation_J_per_m2": 1.071, "spacing_between_outer_planes_A": 2.54}, "largest_force_eV_per_A": 0.013, "structure_from_learned_potential": {"cell_A": [[3.959, 0.0, 0.0], [0.0, 8.701, 0.0], [0.0, 0.0, 27.818]], "symbols": ["Sn", "Sn", "S", "S", "Sn", "Sn", "S", "S", "Al", "Al", "Al", "Ni", "Ni", "Ni", "Al", "Al", "Al", "Ni", "Ni", "Ni", "Al", "Al", "Al", "Ni", "Ni", "Ni", "Al", "Al", "Al", "Ni", "Ni", "Ni", "Al", "Al", "Al", "Ni", "Ni", "Ni"], "positions_A": [[1.984, 7.57, 17.621], [3.953, 10.052, 20.581], [1.977, 8.346, 20.103], [3.957, 10.512, 18.023], [1.982, 12.249, 17.625], [3.96, 14.302, 20.818], [1.98, 12.621, 20.365], [3.962, 14.643, 18.245], [0.002, 0.028, 15.14], [0.003, 2.873, 15.119], [0.002, 5.793, 15.187], [1.981, 1.458, 15.009], [1.982, 4.298, 15.167], [1.98, 7.295, 15.143], [1.98, 0.0, 13.127], [1.98, 2.9, 13.127], [1.98, 5.801, 13.127], [0.0, 1.45, 13.11], [0.0, 4.351, 13.11], [0.0, 7.251, 13.11], [0.0, 0.0, 11.106], [0.0, 2.9, 11.106], [0.0, 5.801, 11.106], [1.98, 1.45, 11.102], [1.98, 4.351, 11.102], [1.98, 7.251, 11.102], [1.98, 0.0, 9.074], [1.98, 2.9, 9.074], [1.98, 5.801, 9.074], [0.0, 1.45, 9.126], [0.0, 4.351, 9.126], [0.0, 7.251, 9.126], [0.0, 0.0, 7.0], [0.0, 2.9, 7.0], [0.0, 5.801, 7.0], [1.98, 1.45, 7.161], [1.98, 4.351, 7.161], [1.98, 7.251, 7.161]]}, "structure_after_dft": {"cell_A": [[3.959, 0.0, 0.0], [0.0, 8.701, 0.0], [0.0, 0.0, 27.818]], "symbols": ["Sn", "Sn", "S", "S", "Sn", "Sn", "S", "S", "Al", "Al", "Al", "Ni", "Ni", "Ni", "Al", "Al", "Al", "Ni", "Ni", "Ni", "Al", "Al", "Al", "Ni", "Ni", "Ni", "Al", "Al", "Al", "Ni", "Ni", "Ni", "Al", "Al", "Al", "Ni", "Ni", "Ni"], "positions_A": [[1.982, 7.532, 17.662], [3.962, 10.064, 20.549], [1.982, 8.339, 20.092], [3.962, 10.507, 17.968], [1.981, 12.284, 17.652], [3.961, 14.248, 20.884], [1.982, 12.566, 20.483], [3.961, 14.625, 18.28], [0.0, 0.026, 15.121], [0.0, 2.874, 15.146], [0.0, 5.784, 15.193], [1.98, 1.461, 14.978], [1.98, 4.302, 15.114], [1.98, 7.291, 15.149], [1.98, 0.0, 13.117], [1.98, 2.9, 13.117], [1.98, 5.801, 13.117], [0.0, 1.45, 13.113], [0.0, 4.351, 13.113], [0.0, 7.251, 13.113], [0.0, 0.0, 11.112], [0.0, 2.9, 11.112], [0.0, 5.801, 11.112], [1.98, 1.45, 11.096], [1.98, 4.351, 11.096], [1.98, 7.251, 11.096], [1.98, 0.0, 9.087], [1.98, 2.9, 9.087], [1.98, 5.801, 9.087], [0.0, 1.45, 9.119], [0.0, 4.351, 9.119], [0.0, 7.251, 9.119], [0.0, 0.0, 6.99], [0.0, 2.9, 6.99], [0.0, 5.801, 6.99], [1.98, 1.45, 7.193], [1.98, 4.351, 7.193], [1.98, 7.251, 7.193]]}}, {"contact_thickness": "6 planes", "contact_strains": [0.0152, -0.0201], "area_A2": 34.45, "weight": 0.5, "values": {"electron_barrier_eV": 0.921, "hole_barrier_eV": 1.217, "work_function_of_slab_underside_eV": 4.89, "vacuum_level_change_on_adding_sheet_eV": -0.686, "rigid_work_of_separation_J_per_m2": 1.069, "spacing_between_outer_planes_A": 2.525}, "largest_force_eV_per_A": 0.011, "structure_from_learned_potential": {"cell_A": [[3.959, 0.0, 0.0], [0.0, 8.701, 0.0], [0.0, 0.0, 29.833]], "symbols": ["Sn", "Sn", "S", "S", "Sn", "Sn", "S", "S", "Al", "Al", "Al", "Ni", "Ni", "Ni", "Al", "Al", "Al", "Ni", "Ni", "Ni", "Al", "Al", "Al", "Ni", "Ni", "Ni", "Al", "Al", "Al", "Ni", "Ni", "Ni", "Al", "Al", "Al", "Ni", "Ni", "Ni", "Al", "Al", "Al", "Ni", "Ni", "Ni"], "positions_A": [[1.98, 6.448, 19.641], [3.956, 8.491, 22.833], [1.98, 6.81, 22.384], [3.962, 8.834, 20.259], [1.984, 10.464, 19.634], [3.951, 12.945, 22.594], [1.978, 11.239, 22.114], [3.958, 13.412, 20.038], [0.002, -0.009, 17.202], [0.002, 2.928, 17.158], [0.002, 5.773, 17.137], [1.981, 1.493, 17.157], [1.981, 4.358, 17.025], [1.982, 7.198, 17.182], [1.98, 0.0, 15.143], [1.98, 2.9, 15.143], [1.98, 5.801, 15.143], [0.0, 1.45, 15.129], [0.0, 4.351, 15.129], [0.0, 7.251, 15.129], [0.0, 0.0, 13.121], [0.0, 2.9, 13.121], [0.0, 5.801, 13.121], [1.98, 1.45, 13.123], [1.98, 4.351, 13.123], [1.98, 7.251, 13.123], [1.98, 0.0, 11.108], [1.98, 2.9, 11.108], [1.98, 5.801, 11.108], [0.0, 1.45, 11.1], [0.0, 4.351, 11.1], [0.0, 7.251, 11.1], [0.0, 0.0, 9.073], [0.0, 2.9, 9.073], [0.0, 5.801, 9.073], [1.98, 1.45, 9.127], [1.98, 4.351, 9.127], [1.98, 7.251, 9.127], [1.98, 0.0, 7.0], [1.98, 2.9, 7.0], [1.98, 5.801, 7.0], [0.0, 1.45, 7.16], [0.0, 4.351, 7.16], [0.0, 7.251, 7.16]]}, "structure_after_dft": {"cell_A": [[3.959, 0.0, 0.0], [0.0, 8.701, 0.0], [0.0, 0.0, 29.833]], "symbols": ["Sn", "Sn", "S", "S", "Sn", "Sn", "S", "S", "Al", "Al", "Al", "Ni", "Ni", "Ni", "Al", "Al", "Al", "Ni", "Ni", "Ni", "Al", "Al", "Al", "Ni", "Ni", "Ni", "Al", "Al", "Al", "Ni", "Ni", "Ni", "Al", "Al", "Al", "Ni", "Ni", "Ni", "Al", "Al", "Al", "Ni", "Ni", "Ni"], "positions_A": [[1.98, 6.504, 19.653], [3.96, 8.461, 22.88], [1.98, 6.776, 22.511], [3.96, 8.83, 20.26], [1.98, 10.441, 19.65], [3.96, 12.984, 22.536], [1.98, 11.256, 22.069], [3.96, 13.426, 19.954], [0.0, -0.021, 17.219], [0.0, 2.928, 17.134], [0.0, 5.774, 17.171], [1.98, 1.485, 17.144], [1.98, 4.364, 16.984], [1.98, 7.205, 17.106], [1.98, 0.0, 15.126], [1.98, 2.9, 15.126], [1.98, 5.801, 15.126], [0.0, 1.45, 15.142], [0.0, 4.351, 15.142], [0.0, 7.251, 15.142], [0.0, 0.0, 13.123], [0.0, 2.9, 13.123], [0.0, 5.801, 13.123], [1.98, 1.45, 13.124], [1.98, 4.351, 13.124], [1.98, 7.251, 13.124], [1.98, 0.0, 11.12], [1.98, 2.9, 11.12], [1.98, 5.801, 11.12], [0.0, 1.45, 11.097], [0.0, 4.351, 11.097], [0.0, 7.251, 11.097], [0.0, 0.0, 9.095], [0.0, 2.9, 9.095], [0.0, 5.801, 9.095], [1.98, 1.45, 9.125], [1.98, 4.351, 9.125], [1.98, 7.251, 9.125], [1.98, 0.0, 6.996], [1.98, 2.9, 6.996], [1.98, 5.801, 6.996], [0.0, 1.45, 7.208], [0.0, 4.351, 7.208], [0.0, 7.251, 7.208]]}}], "notes_on_the_results": {"notes": ["the sheet is chemically bound, by over 1 J/m², so mixed states may lie in its gap, and the barriers only say where the free sheet's edges would lie"]}, "run_times": ["starting structure from the learned potential PET-MAD, 2 runs (38 to 44 atoms): 49 to 59 s each on 16 vCPUs (AMD EPYC).", "r²SCAN+rVV10 relaxation in our DFT code, 2 runs (38 to 44 atoms): 195 to 218 s each on 16 vCPUs (Intel Xeon).", "r²SCAN+rVV10 single point in our DFT code, 2 runs (38 to 44 atoms): 108 to 131 s each on 16 vCPUs (AMD EPYC, Intel Xeon).", "r²SCAN+rVV10 single points on the whole and its two parts in our DFT code, 2 runs (38 to 44 atoms): 71 to 139 s each on 16 vCPUs (AMD EPYC)."]}